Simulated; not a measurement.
{"formula": "Yb(OH)2Cl", "space_group": "Pnma", "property": "band gap and magnetic moments under pressure", "method": {"name": "r²SCAN+rVV10, from cells of slightly less and more volume with the shape and atoms relaxed, at 0 K", "program": "dft", "known_error": "In our tests of r²SCAN on nine mostly stiff crystals without moments, the gap's dE/d ln V was on average 1.0 eV from the measured one and its dE/dP 7 meV per GPa, though a soft crystal's error per GPa can be many times that, and those tests say nothing of a magnet's slopes."}, "notes": ["Its molecules, chains or layers are only weakly bound to one another, so the modulus, and any slope per GPa, is rough.", "The slopes leave out spin–orbit coupling, which can change them.", "The remaining notes are on the crystal's structure and ground state.", "r²SCAN binds trivalent Yb too weakly, by about 0.6 eV for each Yb atom beyond its usual error, and divalent YbCl₂ by 0.4, in our tests against measurement. It also puts Yb's filled 4f levels too high, which narrows the gap of a compound of divalent Yb or closes it.", "Beside the open 4f shell of trivalent Ce, Eu or Yb, the gap in r²SCAN+rVV10 usually opens at the 4f levels, and was 4 to 8 times too narrow in our tests on five oxides.", "r²SCAN+rVV10 can choose the wrong magnetic order, or give one to a crystal that really has none."], "caution": "The crystal's structure or ground state is in some doubt; see the notes after the results.", "structure": {"cell": {"a": 12.559, "b": 3.53, "c": 6.111}, "sites": [["Yb", "4c", 0.0546, 0.25, 0.2485], ["O", "4c", 0.0453, 0.25, 0.6322], ["O", "4c", 0.4185, 0.25, 0.4986], ["H", "4c", 0.1165, 0.25, 0.6937], ["H", "4c", 0.3453, 0.25, 0.4484], ["Cl", "4c", 0.2869, 0.25, 0.8946]], "relaxed_in": "r²SCAN+rVV10", "starting_structure": "a measured one from the Crystallography Open Database"}, "values": {"gap_slope_with_pressure_meV_per_GPa": 36.7, "gap_slope_with_log_volume_eV": -2.22, "least_direct_gap_slope_with_log_volume_eV": -2.35, "log_moment_slope_with_log_volume": -0.02, "hydrostatic_bulk_modulus_GPa": 60.4}, "ground_state": {"method": "r²SCAN+rVV10", "program": "dft", "energy_above_hull_meV_per_atom": 0, "band_gap_eV": 0.71, "band_gap_with_spin_orbit_eV": 0.76, "magnetic_order": "antiferromagnetic", "kind_of_order_is_decided_in_this_method": false}, "notes_on_the_results": {"notes": ["With 2% less and more volume (steps of 0.02 in ln V), and the shape and atoms relaxed, in the same magnetic order, the pressure changes by +1.29 and −1.13 GPa, which is a bulk modulus of 60.4 GPa. Each 1% of volume changes a by 0.50%, b by 0.10% and c by 0.40%.", "The r²SCAN+rVV10 gap changes by +48 meV when squeezed and by −41 meV when stretched, so dE/d ln V is −2.22 eV and dE/dP is 36.7 meV per GPa.", "The least direct gap changes by +51 meV when squeezed and by −43 meV when stretched, so its dE/d ln V is −2.35 eV and its dE/dP is 38.9 meV per GPa.", "The integral of the spin density's size, which is 0.17 μB per atom, changes by +0.03% when squeezed and by −0.04% when stretched, so d ln m/d ln V is −0.02.", "The remaining notes are on the crystal's structure and ground state.", "The magnetic order is undecided, since the lowest states are too close to rank with confidence.", "The gap depends on the order: in r²SCAN+rVV10 and on the same k-points, another state, with a net moment of 0.5 μB per formula unit, has a gap that is 0.07 eV narrower."]}, "run_times": {"this_property": ["r²SCAN+rVV10 relaxation in a fixed cell, 6 runs (24 atoms, 162 k-points, spin-polarised): from 2.2 min (3 steps) to 11 min (5 steps) on 16 vCPUs, summing to 36 min.", "r²SCAN+rVV10 single point with band energies, 3 runs (24 atoms, 162 k-points, bands at 23 k-points, spin-polarised): 27 s to 1.9 min each on 16 vCPUs, summing to 3.4 min.", "Together these used 11 vCPU-hours."]}}